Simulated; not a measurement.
{"formula": "LiYSe2", "space_group": "R-3m", "property": "effective masses", "method": {"name": "r²SCAN without spin–orbit coupling or phonons, as the bare bands' conductivity masses, averaged over each edge's carriers at 300 K", "program": "The DFT code and BoltzTraP2 26.3.1", "known_error": "In our tests against HSE06 with spin–orbit coupling, r²SCAN's mean masses were 8% off for the electrons of 12 semiconductors and 13% off for the holes of nine, which were mostly too light."}, "notes": ["A carrier's mass is the harmonic mean over directions.", "The distance to the next band is the least at one k-point, among the states within 0.1 eV of the edge.", "Coordinates of k are in the reciprocal axes of the conventional cell.", "The remaining notes are on the crystal's structure and ground state.", "The gap in r²SCAN is typically 20 to 30% too narrow, by our tests."], "caution": "The crystal's structure or ground state is in some doubt; see the notes after the results.", "values": {"electron_mass_mₑ": 0.47, "electron_masses_by_direction_mₑ": {"in the ab plane": 0.43, "along c": 0.56}, "electron_density_of_states_mass_mₑ": 1.2, "effective_density_of_conduction_states_at_300_K_per_cm3": 3.3e+19, "conduction_bottom_at": "zone-boundary point k = (0, 0.5, 1)", "distance_to_the_next_conduction_band_eV": 2.49, "hole_mass_mₑ": 0.78, "hole_masses_by_direction_mₑ": {"in the ab plane": 1.9, "along c": 0.35}, "hole_density_of_states_mass_mₑ": 2.1, "effective_density_of_valence_states_at_300_K_per_cm3": 7.5e+19, "valence_top_at": "Γ", "distance_to_the_next_valence_band_eV": 0.04}, "structure": {"cell": {"a": 4.063, "c": 19.479}, "sites": [["Li", "3a", 0, 0, 0], ["Y", "3b", 0, 0, 0.5], ["Se", "6c", 0, 0, 0.2506]], "relaxed_in": "r²SCAN", "starting_structure": "a calculated one from the Materials Project"}, "ground_state": {"method": "r²SCAN", "program": "dft", "energy_above_hull_meV_per_atom": 0, "magnetic_order": "none"}, "notes_on_the_results": {"notes": ["The remaining notes are on the crystal's structure and ground state.", "Learned potentials relaxed some other structures of this formula and put them higher, and DFT didn't calculate them, so one may still be lower."]}, "run_times": {"this_property": ["r²SCAN single point with band energies, 7 runs (4 atoms, 108 k-points): from 3 s (bands at 1 k-point) to 8 s (bands at 320 k-points) on 4 vCPUs, summing to 40 s.", "BoltzTraP2, band interpolation and Boltzmann transport (4 atoms, 4 bands, 756 irreducible k-points): 33 s on 4 vCPUs (AMD EPYC).", "Together these used 4.9 vCPU-minutes."]}}